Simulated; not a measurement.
{"formula": "Ni5CuGa4", "space_group": "P4/mmm", "property": "optical response and colour of a metal", "method": {"name": "r²SCAN", "program": "dft", "known_error": "In our tests on 21 metals, its reflectance near 633 nm missed the measured one by 4 percentage points in the median, but by 19 to 28 in copper, TiN and AuAl₂, and in an earlier test by 38 in VN."}, "notes": ["The spectrum is that of independent particles, without local fields or spin–orbit coupling. The free electrons' damping isn't calculated, but taken as 0.1 eV. The transitions between bands are smeared by 0.1 eV, and their lifetimes, which would smooth peaks and dips, are left out.", "A reflectance is a flat surface's at normal incidence, and the colour is that of its mirror reflection in daylight. They and ε are means over polarisations. The film is free-standing and has that mean ε, and the sunlight is AM1.5G. The sphere is far smaller than the wavelength, and a value for a range is a mean over photon energy.", "The lowest plasmon is taken as the first energy at which ε₁ rises through zero with an ε₂ under 2, or under 5 if that zero is sharp. The strongest peak of energy loss can lie far higher. Over 8 eV ε₁ often grazes zero, so the plasmon can be many eV wide, and another zero could have counted. Its energy hasn't been tested against measurement."], "structure": {"cell": {"a": 2.897, "c": 13.941}, "sites": [["Ni", "1a", 0, 0, 0], ["Ni", "2g", 0, 0, 0.2044], ["Ni", "2g", 0, 0, 0.4018], ["Cu", "1d", 0.5, 0.5, 0.5], ["Ga", "2h", 0.5, 0.5, 0.1021], ["Ga", "2h", 0.5, 0.5, 0.3075]], "relaxed_in": "r²SCAN", "starting_structure": "a calculated one from the Alexandria database"}, "values": {"unscreened_plasma_energy_of_free_electrons_eV": 6.09, "least_unscreened_plasma_energy_over_polarisations_eV": 4.96, "polarisation_of_plasmon_and_onset": "across c", "lowest_plasmon_eV": 16.34, "interband_onset_eV": null, "reflectance_percent": {"450 nm": 42, "550 nm": 48, "633 nm": 55, "650 nm": 57}, "permittivity_at_633_nm": {"ε1": -4.9, "ε2": 11}, "interband_ε2": {"0.5 eV": 39, "0.75 eV": 20, "1 eV": 21, "1.25 eV": 16, "1.5 eV": 14, "2 eV": 11, "3 eV": 6.7, "5 eV": 11}, "plasmonic_quality_−ε1/ε2_at_633_nm": 0.44, "colour_CIELAB": {"L*": 75, "a*": 2, "b*": 7, "C*": 7}, "sunlight_absorbed_by_an_opaque_piece_percent": 38, "daylight_through_a_10_nm_film_percent": 38, "width_of_hyperbolic_range_eV": 0.0, "absorption_of_a_small_sphere_in_water_um2_per_um3": {"400 to 700 nm": 26, "700 to 1350 nm": 6.4}, "mean_interband_ε2_from_800_to_2500_nm": 20}, "ground_state": {"method": "r²SCAN", "program": "dft", "energy_above_hull_meV_per_atom": 49, "magnetic_order": "none"}, "notes_on_the_results": {"notes": ["The free electrons' plasma energy is 6.09 eV (6.6 across c and 5.0 along c). The plasmon is given for light polarised across c, where the crystal conducts best. That polarisation's ε₁ first rises through zero at 3.03 eV, but with an ε₂ of 6.3 that is too damped to count as a plasmon. The lowest zero that is sharp, or has little loss, is the plasmon at 16.34 eV.", "Up to 8 eV, the mean ε₂ of the transitions between bands has a local peak of 13 at 6.0 eV. For light polarised across c, the ε₂ of the transitions between bands is already over 1 at 0.3 eV, the lowest energy that is looked at, so no onset is given. A clear window, in which it stays under 1 just above the plasmon, is looked for only where the plasmon lies under 5 eV.", "At 633 nm, depending on the polarisation, it reflects 56% across c and 53% along c, a contrast of 3 points.", "Between 0.5 and 5 eV, a small sphere of it in water absorbs with its most prominent peak at 2.96 eV, where its cross-section for each volume is 36 μm² per μm³ and ε is −0.60 + 6.6i for the polarisation that absorbs most. The sphere's plasmon needs ε₁ near −3.5 and a small ε₂.", "From 2.50 eV to 3.02 eV, ε₁ is negative for one polarisation and positive for another, and that is the widest of several such stretches. But to count as hyperbolic it has to be larger in size than ε₂ in both, and no such range is 0.05 eV wide. Within that stretch it comes nearest at 2.87 eV, where ε is −1.3 + 7.2i across c and 1.4 + 8.0i along c."]}, "run_times": {"this_property": ["r²SCAN single point with independent-particle optics (10 atoms, 484 k-points, 242-point k-mesh for the optics, 148 bands, k·p interpolation between the k-points): 2.4 min on 4 vCPUs (Intel Xeon)."]}}